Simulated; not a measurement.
{"formula": "Ba4FeTa10O30", "space_group": "Imm2", "property": "magnetic ground state among collinear orders", "method": {"name": "r²SCAN+U (U = 2.5 eV on Fe)", "program": "dft", "known_error": "On oxides and halides with a U in our tests, it told rightly whether a magnet has a net moment or is an antiferromagnet in 158 of 184, missed measured ordered moments by 0.3 μB on average, and gave an order to 10 of 11 that really have none. Its competing phases and elements may have used any of our builds. Put on one zero, their energies agreed within 0.13 meV per atom in nine of ten, but about one magnetic run in fifty ended in another state."}, "notes": ["The moments are spins alone, and a site's is that within a sphere whose radius is about 0.4 of its atom's shortest bond.", "A label such as O5 counts that element's sites, in the structure's order.", "The values with spin–orbit coupling rest on a further run, with no atom moved and the spins started along c. All the others leave it out.", "In our tests on oxides, the gap in r²SCAN with a U missed measured ones by 0.5 eV on average, and was about as often too wide as too narrow."], "caution": "Some of these results are doubtful; see the notes after them.", "values": {"magnetic_order": "ferromagnetic", "kind_of_order_is_decided_in_this_method": false, "net_moment_μB_per_formula_unit": 4.0, "magnetisation_T": 0.077, "site_moments_μB": {"Fe": 3.53, "O5": 0.03}, "with_spin_orbit": {"sizes_of_spin_moments_μB": {"Fe": 3.53}, "net_spin_moment_μB_per_formula_unit": 4.0}, "without_it_on_the_same_k_points": {"sizes_of_spin_moments_μB": {"Fe": 3.53}, "net_spin_moment_μB_per_formula_unit": 4.0}}, "structure": {"cell": {"a": 7.808, "b": 10.221, "c": 15.185}, "sites": [["Ba", "2a", 0, 0, 0], ["Ba", "2a", 0, 0, 0.4097], ["Ba", "2b", 0, 0.5, 0.4907], ["Ba", "2b", 0, 0.5, 0.8961], ["Fe", "2a", 0, 0, 0.6798], ["Ta", "4c", 0.2507, 0, 0.2007], ["Ta", "8e", 0.2485, 0.314, 0.0724], ["Ta", "8e", 0.2499, 0.3158, 0.3247], ["O", "2a", 0, 0, 0.1833], ["O", "2b", 0, 0.5, 0.7191], ["O", "4c", 0.236, 0, 0.8721], ["O", "4c", 0.2834, 0, 0.5341], ["O", "4d", 0, 0.1416, 0.5708], ["O", "4d", 0, 0.1967, 0.8464], ["O", "4d", 0, 0.2966, 0.0784], ["O", "4d", 0, 0.3344, 0.3303], ["O", "8e", 0.2155, 0.1359, 0.7035], ["O", "8e", 0.2332, 0.2471, 0.454], ["O", "8e", 0.2226, 0.3693, 0.6076], ["O", "8e", 0.2307, 0.1299, 0.2967]], "relaxed_in": "r²SCAN+U (U = 2.5 eV on Fe)", "starting_structure": "a calculated one from the Materials Project"}, "ground_state": {"method": "r²SCAN+U", "program": "dft", "energy_above_hull_meV_per_atom": 12}, "notes_on_the_results": {"notes": ["The magnetic order is undecided, since the lowest states are too close to rank with confidence. One of them has opposed spins and no net moment, and the values are for another. The spins lie 7.8 Å or more apart and hardly couple, so they would be paramagnetic at all but the lowest temperatures.", "This is the lowest state found from five collinear starts. With the full k-points, and relaxed only where that promised a gain, the best other state, in which the share of Fe–Fe pairs that are opposed is all at 7.81 Å and half at 9.95 Å, lies within 0.1 meV per Fe of it.", "The electrons with a U may settle in several states, and this is the lowest that a search found in this cell."]}}